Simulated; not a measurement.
{"formula": "C16H20Cl2CuN8O6", "space_group": "P-1", "property": "orbital make-up of the electronic states", "method": {"name": "r²SCAN+rVV10, with Löwdin's projections of the states", "program": "our DFT code", "known_error": "In our tests on 61 crystals, our DFT code and VASP agreed within 0.05 eV on a centre and 1 point on a share nine times in ten, but another choice of orbitals often changes a share by 10 to 60% of itself, and typically moves a centre by 0.1 eV, or by 0.3 for an early metal's d and 0.7 for a metal's p."}, "notes": ["Our DFT code projects the states on free atoms' orbitals, made orthogonal by Löwdin's method, and our own script averages over energy, so counts and shares are approximate.", "A shell's centre is the mean energy of the middle 80% of its filled states, over all its element's atoms, and its marks are the means around their 10% and 90% points. Its count includes its share of the bonds, so a formally empty shell has one too.", "What a shell has below the lowest energy that is counted, as in the 2s bands of N, O and F, is left out, so its count can be short.", "Energies are from the valence-band top, and states are counted down to −12 eV. A shell may have gaps between its marks, so its centre is a mean and needn't be a level. Weight in a distant band can pull a mark far out, and the centre too.", "The shares of the highest filled and the lowest empty state are means over any states that are degenerate with them. Those within 0.3 eV can differ, since a flatter band nearby can outweigh that state.", "The rest of the states lies in shells that aren't named, such as most elements' outer s, or in no orbital, as between the atoms. Most metals' empty p shells aren't projected on, so their neighbours' counts and shares take in part of that weight.", "The remaining notes are on the crystal's structure and ground state.", "r²SCAN binds monovalent Cu in oxides too weakly against divalent Cu and the metal, by about 0.1 eV for each Cu atom in our test against measurement. So it makes Cu₂O unstable against CuO and Cu, though the real one is stable. r²SCAN binds monovalent Cu in halides too weakly against divalent Cu and the metal, by 0.3 to 0.5 eV for each Cu atom in our tests against measurement. So it makes the real CuCl, CuBr and CuI unstable, and halides with less Cu too stable.", "Without a U, the gap in r²SCAN+rVV10 of a compound with moments on an open d shell can be several times too narrow.", "r²SCAN+rVV10 can choose the wrong magnetic order, or give one to a crystal that really has none."], "caution": "The crystal's structure or ground state is in some doubt; see the notes after the results.", "values": {"filled_shells": {"Cu 3d": {"electrons_per_atom": 9.3, "centre_eV": -2.09, "lower_mark_eV": -4.2, "upper_mark_eV": -0.4}, "C 2p": {"electrons_per_atom": 2.4, "centre_eV": -5.84, "lower_mark_eV": -9.6, "upper_mark_eV": -2.3}, "O 2p": {"electrons_per_atom": 4.7, "centre_eV": -3.65, "lower_mark_eV": -7.2, "upper_mark_eV": -1.3}, "N 2p": {"electrons_per_atom": 3.1, "centre_eV": -5.13, "lower_mark_eV": -9.6, "upper_mark_eV": -1.3}, "H 1s": {"electrons_per_atom": 0.6, "centre_eV": -5.61, "lower_mark_eV": -8.6, "upper_mark_eV": -3.2}, "Cl 3p": {"electrons_per_atom": 5.6, "centre_eV": -1.78, "lower_mark_eV": -3.6, "upper_mark_eV": -0.9}}, "shares_within_0.3_eV_of_the_valence_band_top_percent": {"Cu 3d": 43, "Cl 3p": 26, "O 2p": 15, "N 2p": 8, "C 2p": 3, "H 1s": 1, "the rest": 5}, "shares_within_0.3_eV_of_the_conduction_band_bottom_percent": {"Cu 3d": 56, "Cl 3p": 21, "N 2p": 12, "C 2p": 2, "H 1s": 1, "the rest": 8}, "shares_of_the_highest_filled_state_percent": {"Cu 3d": 58, "O 2p": 25, "Cl 3p": 9, "N 2p": 3, "C 2p": 2, "the rest": 4}, "shares_of_the_lowest_empty_state_percent": {"Cu 3d": 56, "Cl 3p": 21, "N 2p": 12, "C 2p": 3, "H 1s": 1, "the rest": 8}, "other_spins_edge_below_the_valence_band_top_eV": 0.14, "other_spins_edge_above_the_conduction_band_bottom_eV": 0.56, "top_and_bottom_have_opposite_spins": false}, "structure": {"cell": {"a": 7.579, "b": 7.993, "c": 9.847, "alpha": 98.8, "beta": 103.18, "gamma": 118.6}, "sites": [["Cu", "1a", 0, 0, 0], ["C", "2i", 0.1068, 0.2625, 0.4947], ["C", "2i", 0.203, 0.6715, 0.2974], ["C", "2i", 0.2382, 0.3926, 0.2183], ["C", "2i", 0.3742, 0.3111, 0.2276], ["C", "2i", 0.379, 0.84, 0.7506], ["C", "2i", 0.411, 0.0483, 0.1485], ["C", "2i", 0.4143, 0.579, 0.6753], ["C", "2i", 0.4504, 0.2977, 0.6], ["O", "2i", 0.05, 0.2973, 0.1369], ["O", "2i", 0.3554, 0.6356, 0.0063], ["O", "2i", 0.3706, 0.1245, 0.5294], ["N", "2i", 0.2906, 0.1264, 0.1405], ["N", "2i", 0.2915, 0.6566, 0.6635], ["N", "2i", 0.3325, 0.3883, 0.5898], ["N", "2i", 0.3344, 0.5836, 0.3091], ["H", "2i", 0.011, 0.1724, 0.5529], ["H", "2i", 0.052, 0.3589, 0.464], ["H", "2i", 0.0929, 0.1625, 0.3991], ["H", "2i", 0.0617, 0.5785, 0.3235], ["H", "2i", 0.1509, 0.6705, 0.1846], ["H", "2i", 0.2763, 0.4936, 0.9537], ["H", "2i", 0.2805, 0.9043, 0.7433], ["H", "2i", 0.2973, 0.8222, 0.3731], ["H", "2i", 0.3432, 0.8993, 0.0762], ["H", "2i", 0.5041, 0.6754, 0.0481], ["Cl", "2i", 0.1452, 0.1682, 0.8389]], "relaxed_in": "r²SCAN+rVV10", "starting_structure": "a measured one from the Crystallography Open Database"}, "ground_state": {"method": "r²SCAN+rVV10", "program": "our DFT code", "energy_above_hull_meV_per_atom": 189, "magnetic_order": "ferromagnetic", "kind_of_order_is_decided_in_this_method": false}, "notes_on_the_results": {"notes": ["The remaining notes are on the crystal's structure and ground state.", "Its volume ends 7% smaller than in the measured structure from which it began. The calculation leaves out thermal and zero-point expansion.", "The magnetic order is undecided, since the lowest states are too close to rank with confidence. The spins lie 7.6 Å or more apart and hardly couple, so they would be paramagnetic at all but the lowest temperatures."]}, "run_times": {"this_property": ["Our DFT code, r²SCAN+rVV10 single point with density of states (53 atoms, 48 k-points, 486-point k-mesh for the density of states, spin-polarised): 6.5 min on 16 vCPUs (AMD EPYC)."]}}